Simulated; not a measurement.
{"formula": "DyAgSe2", "space_group": "P2_12_12_1", "property": "electronic permittivity and Born charges", "method": {"name": "HSE06 perturbation theory, with the ions held, on the structure from r²SCAN", "program": "our DFT code", "known_error": "In our tests of HSE06 on 19 crystals without moments, the electronic permittivity was typically 2% from the measured one, and at worst 35% too low, but no tested crystal had 4f in the core."}, "notes": ["The indices and the reflectance, at normal incidence, hold well below the gap and above the vibrations, and the polarisability is by Clausius and Mossotti's relation. A single permittivity is a mean over directions, and the single index and the reflectance follow from the mean electronic permittivity. The principal indices are listed lowest first, and the birefringence is their spread.", "Tensors have x along a and y in the plane of a and b, and a Born tensor is that of the atom at its site's listed position, with a row for each direction of the field. An element's sites are numbered in the structure's order.", "The structure's stability wasn't tested in HSE06.", "The remaining notes are on the crystal's structure and ground state.", "A real form can lie above another if it is made at high pressure or temperature. DFT can also misrank two forms, as r²SCAN puts rutile above anatase, and hcp Co above bcc.", "Dy is calculated as trivalent, with its 4f electrons held in the core, so their moment and levels are left out. Its PAW file is pslibrary's, regenerated with an added f projector that was set by agreement with VASP.", "r²SCAN puts Cu's and Ag's filled d levels too high, so such a compound's gap is typically 0.6 to 1.1 eV too narrow, and can close."], "caution": "Some of these results are doubtful; see the notes after them.", "structure": {"cell": {"a": 4.233, "b": 6.807, "c": 13.758}, "sites": [["Ag", "4a", 0.0056, 0.2061, 0.3739], ["Dy", "4a", 0.2268, 0.7058, 0.3724], ["Se", "4a", 0.2276, 0.5893, 0.7261], ["Se", "4a", 0.2328, 0.9906, 0.526]], "relaxed_in": "r²SCAN", "starting_structure": "a calculated one from the Materials Project"}, "values": {"electronic_permittivity": 7.27, "refractive_index": 2.7, "principal_refractive_indices": [2.621, 2.726, 2.738], "birefringence": 0.118, "reflectance_below_the_gap": 0.21, "electronic_polarisability_Å3_per_formula_unit": 16.0, "electronic_permittivity_tensor": [[6.87, 0, 0], [0, 7.43, 0], [0, 0, 7.5]], "born_charges_e": [{"site": "Ag", "mean": 1.18, "tensor": [[0.89, -0.08, -0.02], [-0.06, 1.3, 0.04], [-0.07, -0.08, 1.36]]}, {"site": "Dy", "mean": 4.11, "tensor": [[4.39, 0.3, 0.08], [-0.04, 3.77, 0.26], [-0.11, 0.3, 4.17]]}, {"site": "Se1", "mean": -2.66, "tensor": [[-2.63, 0.1, -0.06], [0.13, -2.66, 0.98], [-0.14, 0.96, -2.69]]}, {"site": "Se2", "mean": -2.63, "tensor": [[-2.65, 0, -0.31], [-0.02, -2.41, -0.09], [-0.24, -0.14, -2.85]]}]}, "ground_state": {"method": "r²SCAN", "program": "our DFT code", "energy_above_hull_meV_per_atom": 10, "magnetic_order_without_4f_moments": "none"}, "notes_on_the_results": {"notes": ["The field's k-mesh was a little too coarse. So HSE06's response is corrected by two thirds of the change that r²SCAN shows from that mesh to a converged one, since HSE06's electronic permittivity changed by about that share in our tests. Uncorrected, the mean electronic permittivity is 7.17.", "The remaining notes are on the crystal's structure and ground state.", "The crystal lies 10 meV per atom above another structure of this formula, one built by analogy with a form of DyAgTe₂, in space group P-42_1m."]}, "run_times": {"this_property": ["Our DFT code, HSE06 single point (16 atoms, 12 k-points): 79 s on 16 vCPUs (AMD EPYC).", "Our DFT code, HSE06 DFPT permittivity and Born charges with their ground state (16 atoms, 12 k-points): 17 min on 16 vCPUs (AMD EPYC).", "Our DFT code, HSE06 DFPT permittivity and Born charges with their ground state (16 atoms, 40 k-points): 1.8 h on 32 vCPUs (Intel Xeon).", "Our DFT code, r²SCAN DFPT permittivity and Born charges with their ground state, 3 runs (16 atoms): from 64 s (12 k-points) to 5.2 min (48 k-points, 960-point k-mesh for the field's response in a reduced basis) on 16 vCPUs (AMD EPYC), summing to 9.0 min.", "Together these used 65 vCPU-hours."]}}